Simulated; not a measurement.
{"formula": "Hf2ZrNi4Bi2Sb2", "space_group": "I-42m", "property": "Seebeck coefficient against doping and temperature", "of": {"carriers": "holes"}, "method": {"name": "Boltzmann equation at a constant relaxation time, on r²SCAN's bands with spin–orbit coupling", "program": "The DFT code and BoltzTraP2 26.3.1", "known_error": "In our tests on 18 doped crystals with gaps under 1 eV in r²SCAN, it missed 76 measured coefficients by 24 μV/K in the median, and nine in ten by under 100."}, "notes": ["BoltzTraP2 interpolated the bands from 210 k-points that symmetry leaves distinct, and misses further points near the edges by about 2 meV.", "In an intermetallic compound of a transition metal, HSE06 can make the gap far too wide.", "Each mass is that of one parabolic band with as many holes and the same conductivity or Seebeck coefficient. Those are of the holes alone, and count the undoped crystal's own among them.", "While one sign of carrier conducts, the coefficient depends on how the relaxation time changes with energy, and not on its length. The second set of values has scattering in proportion to the density of states, which in doped crystals missed measurements by more, nearly always falling short, and sometimes had the wrong sign.", "The highest power factor is sought among the dopings of 10¹⁷ to 10²¹ per cm³ that give the coefficient the carriers' own sign, and leave the Fermi level within 0.5 eV of the gap.", "Doping only moves the Fermi level in the static crystal's bands, which is crude at 10²¹ per cm³. Phonon drag and polarons are left out, and whether the crystal can be so doped or so heated isn't calculated.", "The remaining notes are on the crystal's structure and ground state.", "Without spin–orbit coupling, the gap in r²SCAN of a compound of Pb, Bi or Po can be far wider than the real one, as it is in PbTe and Bi₂Te₃."], "caution": "Some of these results are doubtful; see the notes after them.", "values": {"net_doping_per_cm3": [1e+18, 1e+19, 1e+20, 1e+21], "seebeck_coefficient_microvolt_per_K": {"300 K": [534, 336, 142, 50], "600 K": [436, 412, 222, 90], "900 K": [-18, 230, 282, 128]}, "seebeck_coefficient_with_scattering_by_density_of_states_microvolt_per_K": {"300 K": [510, 314, 124, -34], "600 K": [432, 368, 172, -11], "900 K": [69, 242, 212, 29]}, "seebeck_coefficient_by_axis_microvolt_per_K": {"a": {"300 K": [534, 336, 141, 38], "600 K": [496, 407, 215, 74], "900 K": [100, 294, 270, 111]}, "c": {"300 K": [513, 320, 196, 142], "600 K": [-306, 582, 438, 200], "900 K": [-384, -152, 417, 226]}}, "conductivity_over_relaxation_time_1e18_per_ohm_m_s": {"300 K": [0.044, 0.44, 4.3, 27], "600 K": [0.05, 0.38, 3.6, 23], "900 K": [0.38, 0.47, 2.7, 20]}, "conductivity_over_relaxation_time_by_axis_1e18_per_ohm_m_s": {"a": {"300 K": [0.065, 0.65, 6.3, 36], "600 K": [0.069, 0.55, 5.2, 31], "900 K": [0.44, 0.6, 3.8, 25]}, "c": {"300 K": [0.0014, 0.013, 0.1, 8.8], "600 K": [0.011, 0.031, 0.34, 8.8], "900 K": [0.28, 0.2, 0.62, 8.5]}}, "undoped_seebeck_coefficient_microvolt_per_K": {"300 K": 187, "600 K": 27, "900 K": -53}, "undoped_seebeck_coefficient_with_scattering_by_density_of_states_microvolt_per_K": {"300 K": 39, "600 K": 107, "900 K": 40}, "undoped_seebeck_coefficient_by_axis_microvolt_per_K": {"a": {"300 K": 488, "600 K": 213, "900 K": 67}, "c": {"300 K": -1126, "600 K": -621, "900 K": -399}}, "undoped_conductivity_over_relaxation_time_1e18_per_ohm_m_s": {"300 K": 4e-05, "600 K": 0.032, "900 K": 0.39}, "undoped_conductivity_over_relaxation_time_by_axis_1e18_per_ohm_m_s": {"a": {"300 K": 4.8e-05, "600 K": 0.037, "900 K": 0.43}, "c": {"300 K": 2.2e-05, "600 K": 0.021, "900 K": 0.3}}, "undoped_carriers_of_each_sign_per_cm3": {"300 K": 520000000000000.0, "600 K": 4.5e+17, "900 K": 6.4e+18}, "fermi_level_below_the_valence_band_top_eV": {"300 K": [-0.1, -0.04, 0.04, 0.22], "600 K": [-0.25, -0.13, 0.0, 0.19], "900 K": [-0.29, -0.24, -0.08, 0.15]}, "conductivity_mass_in_electron_masses": {"300 K": [0.64, 0.64, 0.66, 1.1], "600 K": [0.75, 0.75, 0.79, 1.2], "900 K": [0.99, 0.99, 1.0, 1.4]}, "seebeck_mass_in_electron_masses": {"300 K": [1.4, 1.4, 1.2, 1.7], "600 K": [1.3, 1.3, 1.2, 1.6], "900 K": [1.4, 1.4, 1.4, 1.6]}, "highest_power_factor_over_relaxation_time_1e10_W_per_m_K2_s": {"300 K": 8.8, "600 K": 20, "900 K": 33}, "doping_at_that_power_factor_per_cm3": {"300 K": 7e+19, "600 K": 3e+20, "900 K": 6e+20}, "seebeck_coefficient_at_that_power_factor_microvolt_per_K": {"300 K": 170, "600 K": 145, "900 K": 154}, "gap_of_these_bands_eV": 0.58}, "structure": {"cell": {"a": 6.101, "c": 12.155}, "sites": [["Hf", "4d", 0, 0.5, 0.25], ["Zr", "2a", 0, 0, 0], ["Ni", "8i", 0.2383, 0.2383, 0.1342], ["Bi", "4c", 0, 0.5, 0], ["Sb", "4e", 0, 0, 0.2621]], "relaxed_in": "r²SCAN", "starting_structure": "a calculated one from the Open Quantum Materials Database"}, "ground_state": {"method": "r²SCAN", "program": "dft", "energy_above_hull_meV_per_atom": 0, "magnetic_order": "none"}, "notes_on_the_results": {"notes": ["The undoped crystal's own electrons and holes change the coefficient by 10 μV/K or more up to 10¹⁸ per cm³ at 600 K and up to 10¹⁹ at 900 K, and the second set's often at heavier doping and lower temperature too. Those values, of which some even have their sign reversed, hang on the gap, and on giving electrons and holes the same relaxation time. HSE06 gives these bands a gap of 0.61 eV.", "The bands have a gap of 0.58 eV, against a gap of 0.59 eV without spin–orbit coupling.", "Within 0.3 eV of their top, the valence bands have maxima at the zone-boundary point k = (0.5, 0.5, 0) (2 valleys), at Γ (one valley, shared by 2 bands, 0.17 eV lower) and at a point near k = (0.22, 0, 0.31) (8 valleys, in one spin–orbit branch, 0.19 eV lower). Here k is in the reciprocal axes of the conventional cell. Valleys with a barrier of under 15 meV between them count as one. Where the coupling parts the spins, a valley that is named for a point may lie beside it.", "The undoped values hang on the gap, and the coefficient above all on the assumption that electrons and holes have the same relaxation time. At 900 K the two sets disagree even in its sign, so the bands alone don't settle it. At 300 K they hold only for a perfect crystal, since a real one's defects can outnumber so few carriers. At 300 K the coefficient can be tens of μV/K off, since the sums count no state over 18 kT from the Fermi level.", "The values without an axis are for grains of all orientations side by side. It can conduct under 5% as well along c as it does at best, so the coefficient there is of little use, and a few carriers of the other sign can set it."]}, "run_times": {"this_property": ["r²SCAN+SOC single point with band energies, 3 runs (11 atoms, 75 k-points): from 32 s (bands at 27 k-points) to 2.1 min (bands at 114 k-points) on 16 vCPUs (Intel Xeon), summing to 3.8 min.", "BoltzTraP2, band interpolation and Boltzmann transport (11 atoms, 22 bands, 210 irreducible k-points): 8 s on 4 vCPUs (Intel Xeon).", "BoltzTraP2, band interpolation and search for valleys (11 atoms, 22 bands, 210 irreducible k-points): 3 s on 4 vCPUs (Intel Xeon).", "Together these used 61 vCPU-minutes."]}}